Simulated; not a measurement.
{"fragment": "Me-amd", "formula": "C4H9N2", "covered_by": "Si*, 18 in the cell, or 15.6 a nm²", "abbreviations": {"Me-amd": "N,N'-dimethylacetamidinate, C4H9N2"}, "face": "NiSi₂(111)", "about": "Part of a network of reactions for the thermal atomic layer deposition of NiSi2 on itself. The slab was cut from the crystal at rev-vdW-DF2's lattice (a = 5.437 Å), and is 10.9 Å thick, with its lowest 50% of atoms held and Si outermost. In rev-vdW-DF2 it had the lowest surface energy of 18 endings of 9 low-index faces that aren't polar, each in its smallest cell, at chemical potentials midway between those of the film's equilibria with its two neighbouring solids. In rev-vdW-DF2's tests of this slab with Cl, CO and an adatom, a finer k-mesh than the energies' moved an energy of adsorption by up to 0.02 eV (2.5%), a wider cell (where the site was the same) by 0.009 eV (1.1%), and more held layers by 0.01 eV (1.2%), where the percentages are of those energies' mean size.", "method": "Plane-wave PAW DFT in our DFT code. rev-vdW-DF2 made the structures and vibrations, from starts that learned potentials proposed, and r²SCAN+rVV10, optB88-vdW and RPBE are single points on those structures. optB88-vdW is close kin to rev-vdW-DF2, so their agreement shows little. RPBE has no dispersion, so it binds large fragments too weakly, to the slab and to each other. A star marks what is adsorbed. Energies are electronic, with no zero-point energy unless they say so. PET-MAD ran with D3 dispersion. The slab is Ni36Si72, with its lowest 54 atoms held, in a cell of 1.15 nm² by 30 Å, with a dipole correction. Its k-mesh is 2×2 shifted for structures and 3×3 shifted for energies, which are extrapolated from a Gaussian smearing of 0.2 eV. Each energy had a search for lower electronic states. rev-vdW-DF2's also tested for a magnet, and the other methods have spin only where it found one. In a bond or a structure the slab's atoms are marked (s) and the layer's (l), and z is from the slab's highest atom under the layer alone. Atoms count as bonded within 1.22 times the sum of their covalent radii plus 0.1 Å, and hollows of different stacking aren't told apart. Wavenumbers are with the slab held still, so by the reduced mass the stretch of a bond to one of its atoms is too low, by up to about half where that atom is much the lighter. The layer is held still too, so the stretch of a heavy atom's bond to one of its light atoms can be several times too low. The layer serves as the surface. Its atoms stay near their places in the lowest arrangement found in which all touch the slab, and none of the slab's moves by over about 1.8 Å. Each energy is taken against that layer alone. Whatever the equation names is added to the whole layer. Whether such a layer would form, or last at a process's temperature, isn't tested here.", "the_layer_alone_in_rev-vdW-DF2": {"copies_by_their_bonds": {"Si to 1 Ni and 3 Si": 9, "Si to 1 Si": 9}, "contacts_of_bonding_length_between_copies": {"Si–Si": 27}}, "known_errors": ["Against 9 binding energies of H, O and small molecules on Ru, Rh and Ir, derived from measurements, the mean absolute error was 0.33 eV (29% of the mean size) in rev-vdW-DF2, 0.49 (43%) in r²SCAN+rVV10, 0.33 (29%) in optB88-vdW and 0.29 (25%) in RPBE. In rev-vdW-DF2, all of them were too strong. RPBE's error is mostly that of NH₃ and two alkanes, which it binds too weakly or not at all. In rev-vdW-DF2, 7 differences between them of over 0.2 eV (0.61 on average) were 25% off, and 100% had the right sign. So rev-vdW-DF2 missed our pass mark (0.2 eV and 25%, with differences under 50% off and 85% right in sign). Trends between faces are barely tested. No measured case had a halogen, a precursor or a large ligand, or was on Mo or a compound.", "That check is of clean faces. Among spectators only two values were checked, water's binding among O on Ru and CO's barrier to burning among O on Rh (with 0.44 of a layer, against the measured 0.5), and the mean absolute error was 0.18 eV (20% of the mean size) in rev-vdW-DF2, 0.33 (37%) in r²SCAN+rVV10, 0.18 (21%) in optB88-vdW and 0.27 (30%) in RPBE. These are too few for a pass.", "A lower arrangement may exist. A fragment that is no step's reactant has seldom had such a start.", "Of 161 random states and tops on covered faces, a search twice as long from another seed found one lower by over 0.1 eV for 29 (18%), by 1.12 eV at most, and only a higher one for 25. It found one for 1 of the 2 that had none.", "In 14 random cases with no spin in the narrower cells, VASP's r²SCAN+rVV10 gave the saddles' heights over their two ends within 0.008 eV of this program's on average (1.0% of their mean size), and 0.04 eV at worst."], "search": "The learned potential PET-MAD relaxed 112 starts, and then 96 changes to the lowest. Another learned potential relaxed the lowest again, with more starts. DFT relaxed 2 of the proposed structures.", "reaction": "4 CH4(g) + 2 NH3(g) → Me-amd* + 6.5 H2(g)", "its_energy_eV": {"covered": {"rev-vdW-DF2": 2.72, "r²SCAN+rVV10": 3.17, "optB88-vdW": 2.41, "RPBE": 4.59, "range": "2.18 eV, 68% of their mean size (0.76 eV without RPBE)", "signs": "agree"}, "clean": {"rev-vdW-DF2": 3.05, "r²SCAN+rVV10": 3.48, "optB88-vdW": 2.89, "RPBE": 4.9}}, "rise_from_the_clean_face_eV": {"rev-vdW-DF2": -0.33, "r²SCAN+rVV10": -0.31, "optB88-vdW": -0.48, "RPBE": -0.31, "range": "0.17 eV, 48% of their mean size (0.17 eV without RPBE)", "signs": "agree"}, "in_rev-vdW-DF2": {"bonded": "N to 1 Si (×2)", "bonded_on_the_clean_face": "N to 1 Si (×2)", "bonds_to_the_slab_Å": {"N5–Si(l)": [1.93], "N11–Si(l)": [1.82]}, "own_bonds_Å": {"C1–N5": 1.46, "N5–C6": 1.34, "C6–C7": 1.5, "C6–N11": 1.34, "N11–C12": 1.47}, "bader_charge_e": -0.84, "bader_charges_e": {"C1": 0.32, "N5": -1.34, "C6": 1.01, "C7": 0.02, "N11": -1.41, "C12": 0.33}, "work_function_eV": {"the_layer_alone": 4.77, "with_it": 3.13}, "structure_Å": "C1 0.00 0.00 5.08; H2 0.57 0.70 5.71; H3 -0.32 -0.86 5.68; H4 0.68 -0.37 4.30; N5 -1.14 0.66 4.43; C6 -2.08 1.20 5.20; C7 -1.95 1.12 6.70; H8 -2.79 1.58 7.22; H9 -1.87 0.07 7.01; H10 -1.02 1.62 7.02; N11 -3.14 1.82 4.65; C12 -4.20 2.43 5.46; H13 -4.72 1.68 6.08; H14 -3.81 3.24 6.09; H15 -4.94 2.87 4.78; Si(l) -1.25 0.73 2.51; Si(l) -3.26 1.88 2.83"}, "doubts": ["Some of these results are doubtful; see the notes after them."], "notes_on_the_results": {"doubts": ["Me-amd* moves an atom of the slab or the layer by 1.17 Å, so it doesn't simply lie on the face as that was cut."]}, "run_times": ["a search for a fragment's layers with the learned potential PET-MAD (129 atoms): 3,088 s on 16 vCPUs (AMD EPYC).", "anneals by molecular dynamics, and relaxations with a learned potential, and not DFT (126 atoms): 99 s on one shared H100.", "relaxations with a learned potential, and not DFT, 2 runs (126 to 141 atoms): 1 to 24 s each on one shared H100.", "rev-vdW-DF2 relaxation of a slab in our DFT code, 4 runs (126 to 141 atoms): 89 to 884 s each on 16 vCPUs (AMD EPYC, Intel Xeon).", "rev-vdW-DF2 single point on a slab in our DFT code, with a search for lower electronic states, 4 runs (126 to 141 atoms): 62 to 768 s each on 16 vCPUs (AMD EPYC, Intel Xeon).", "a search for a fragment's poses with the learned potential PET-MAD (141 atoms): 1,894 s on 16 vCPUs (Intel Xeon).", "r²SCAN+rVV10 single point on a slab in our DFT code, with a search for lower electronic states, 2 runs (126 to 141 atoms): 443 to 720 s each on 16 vCPUs (Intel Xeon).", "optB88-vdW single point on a slab in our DFT code, with a search for lower electronic states, 2 runs (126 to 141 atoms): 101 to 143 s each on 16 vCPUs (AMD EPYC, Intel Xeon).", "RPBE single point on a slab in our DFT code, with a search for lower electronic states, 2 runs (126 to 141 atoms): 53 to 82 s each on 16 vCPUs (AMD EPYC).", "rev-vdW-DF2 force constants of an adsorbate by finite differences in our DFT code, 3 runs (141 atoms): 624 to 1,223 s each on 16 vCPUs (AMD EPYC, Intel Xeon)."]}